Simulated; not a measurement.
{"formula": "Ba3Ag2Ga9", "space_group": "Immm", "property": "relaxed structure and formation energy", "method": {"name": "r²SCAN", "program": "dft", "known_error": "On alloys and other crystals with few anions or none in our tests, it missed measured formation enthalpies by 0.05 eV per atom and volumes by 1.5% on average. Its competing phases and elements may have used any of our builds. Put on one zero, their energies agreed within 0.13 meV per atom in nine of ten, but about one magnetic run in fifty ended in another state."}, "notes": ["A learned potential took the relaxation's first steps, and DFT finished it. No distortion of lower symmetry was looked for, except any that an order of spins or orbitals brings, so the crystal may be unstable against one.", "The hull is built from a list of measured and predicted phases of these elements, in the same method. Most of those were relaxed by a learned potential and then loosely by DFT, which in a few left the potential's cell as it was.", "In our tests the cohesive energies of 22 transition metals missed by 0.4 eV per atom on average, and a compound carries its elements' errors in proportion.", "The states at the Fermi level are averaged over about 0.1 eV.", "A label such as Ba1 counts that element's sites, in the structure's order.", "The formation energy is relative to bcc Ba, fcc Ag and α-Ga.", "Our list of phases has no other structure of this formula, so none was compared."], "structure": {"cell": {"a": 4.598, "b": 10.025, "c": 13.886}, "sites": [["Ba", "2a", 0, 0, 0], ["Ba", "4i", 0, 0, 0.3073], ["Ag", "4h", 0, 0.2048, 0.5], ["Ga", "2d", 0.5, 0, 0.5], ["Ga", "8l", 0, 0.2713, 0.1482], ["Ga", "8l", 0, 0.3632, 0.3377]], "relaxed_in": "r²SCAN", "before_relaxation": {"source": "a calculated one from the Alexandria database", "space_group": "Immm", "cell": {"a": 4.657, "b": 10.108, "c": 14.036}, "sites": [["Ba", "2a", 0, 0, 0], ["Ba", "4i", 0, 0, 0.3081], ["Ag", "4h", 0, 0.208, 0.5], ["Ga", "2d", 0.5, 0, 0.5], ["Ga", "8l", 0, 0.2718, 0.149], ["Ga", "8l", 0, 0.3641, 0.3372]]}}, "values": {"formation_energy_eV_per_atom": -0.369, "energy_above_hull_meV_per_atom": 94, "cohesive_energy_eV_per_atom": 3.04, "band_gap_eV": 0.0, "states_at_fermi_level_per_eV_per_atom": 0.3, "unenhanced_sommerfeld_coefficient_mJ_per_K2_per_mol_of_atoms": 0.7, "density_g_per_cm3": 6.51, "volume_Å3_per_atom": 22.86, "magnetic_order": "none", "dimensions_of_bonding": 3, "is_polar": false, "nearest_neighbours_Å": {"Ga–Ga": 2.67, "Ag–Ga": 2.76, "Ba–Ga": 3.31}, "neighbours": {"Ba1": "12 Ga (4 at 3.41 and 8 at 3.50 Å) and 4 Ag at 3.75 Å", "Ba2": "14 Ga at 3.31 to 3.67 Å and 2 Ag at 3.37 Å", "Ag": "8 Ga (2 at 2.76, 2 at 3.08 and 4 at 3.10 Å) and 4 Ba (2 at 3.37 and 2 at 3.75 Å)", "Ga1": "4 Ga at 3.08 Å, 4 Ag at 3.08 Å and 4 Ba at 3.53 Å [cuboctahedron]", "Ga2": "4 Ga (2 at 2.67, 1 at 2.79 and 1 at 3.08 Å), 2 Ag at 3.10 Å and 4 Ba (2 at 3.31, 1 at 3.41 and 1 at 3.50 Å)", "Ga3": "4 Ga (2 at 2.67, 1 at 2.74 and 1 at 2.79 Å), 1 Ag at 2.76 Å and 5 Ba (2 at 3.35, 2 at 3.50 and 1 at 3.67 Å)"}, "lowest_mixture_of_other_formulas": [{"formula": "BaAgGa3", "space_group": "Cmcm", "share_of_atoms": 0.714, "formation_energy_eV_per_atom": -0.433, "structure_is_by_analogy": true}, {"formula": "BaGa4", "space_group": "I4/mmm", "share_of_atoms": 0.179, "formation_energy_eV_per_atom": -0.509, "structure_is_from": "the Materials Project"}, {"formula": "BaGa2", "space_group": "P6/mmm", "share_of_atoms": 0.107, "formation_energy_eV_per_atom": -0.577, "structure_is_from": "the Materials Project"}], "energy_above_that_mixture_meV_per_atom": 94}, "notes_on_the_results": {"notes": ["No moments survive from a start with parallel spins."]}, "run_times": {"relaxation_and_ground_state": ["The learned potential PET-MAD, first guess at the structure, which DFT may not use (14 atoms): 16 s on 4 vCPUs (AMD EPYC).", "r²SCAN single point, 3 runs (14 atoms): from 17 s (96 k-points, light settings) to 29 s (96 k-points, spin-polarised, light settings) on 4 vCPUs (Intel Xeon), summing to 68 s.", "r²SCAN single point (14 atoms, 288 k-points): 18 s on 16 vCPUs (Intel Xeon).", "r²SCAN relaxation (14 atoms, 135 k-points, 5 steps): 12 s on 16 vCPUs (AMD EPYC).", "r²SCAN single point with band energies (14 atoms, 135 k-points, bands at 148 k-points): 28 s on 16 vCPUs (Intel Xeon).", "Together these used 21 vCPU-minutes."]}}